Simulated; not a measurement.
{"formula": "CaTiVO5", "space_group": "C2/c", "property": "band gap and magnetic moments under pressure", "method": {"name": "r²SCAN+U (U = 1.4 eV on Ti and 1 eV on V), from cells of slightly less and more volume with the shape and atoms relaxed, at 0 K", "program": "dft", "known_error": "In our tests of r²SCAN on nine mostly stiff crystals without moments, the gap's dE/d ln V was on average 1.0 eV from the measured one and its dE/dP 7 meV per GPa, though a soft crystal's error per GPa can be many times that, and those tests say nothing of a magnet's slopes."}, "notes": ["The remaining notes are on the crystal's structure and ground state.", "r²SCAN+U can choose the wrong magnetic order, or give one to a crystal that really has none.", "A U can give moments to a compound with one d electron that really has none, as it does the metal SrVO₃, and VO₂, whose ions really pair."], "caution": "Some of these results are doubtful; see the notes after them.", "values": {"gap_slope_with_pressure_meV_per_GPa": 3.2, "gap_slope_with_log_volume_eV": -0.35, "least_direct_gap_slope_with_log_volume_eV": -0.66, "log_moment_slope_with_log_volume": 0.19, "hydrostatic_bulk_modulus_GPa": 110}, "structure": {"cell": {"a": 6.591, "b": 9.026, "c": 7.164, "beta": 112.54}, "sites": [["Ca", "4e", 0, 0.3231, 0.25], ["Ti", "4a", 0, 0, 0], ["V", "4e", 0, 0.6766, 0.25], ["O", "4e", 0, 0.0673, 0.25], ["O", "8f", 0.0999, 0.2045, 0.6036], ["O", "8f", 0.1833, 0.449, 0.9229]], "relaxed_in": "r²SCAN+U (U = 1.4 eV on Ti and 1 eV on V)", "starting_structure": "a calculated one from the Alexandria database"}, "ground_state": {"method": "r²SCAN+U", "program": "dft", "energy_above_hull_meV_per_atom": 62, "band_gap_eV": 0.37, "magnetic_order": "ferromagnetic", "kind_of_order_is_decided_in_this_method": false}, "notes_on_the_results": {"notes": ["With 1% less and more volume (steps of 0.01 in ln V), and the shape and atoms relaxed, in the same magnetic order, the pressure changes by +1.12 and −1.07 GPa, which is a bulk modulus of 110 GPa. Each 1% of volume changes a by 0.60%, b by 0.13% and c by 0.41%, and the angles too.", "The r²SCAN+U gap changes by +3 meV when squeezed and by −4 meV when stretched, so dE/d ln V is −0.35 eV and dE/dP is 3.2 meV per GPa.", "The least direct gap changes by +6 meV when squeezed and by −7 meV when stretched, so its dE/d ln V is −0.66 eV and its dE/dP is 6.0 meV per GPa.", "The integral of the spin density's size, which is 0.15 μB per atom, changes by −0.19% when squeezed and by +0.19% when stretched, so d ln m/d ln V is 0.19. The net moment doesn't change.", "In this method a strain lowers the structure's energy, so it is mechanically unstable, and these results are for it with its symmetry kept.", "A slope of under 1 eV in the volume is within the method's error, so even its sign is unsure.", "The remaining notes are on the crystal's structure and ground state.", "The magnetic order is undecided, since the lowest states are too close to rank with confidence.", "The gap depends on the order: in r²SCAN+U and on the same k-points, another state, with opposed spins and no net moment, has a gap that is 0.40 eV wider."]}, "run_times": {"this_property": ["r²SCAN+U relaxation in a fixed cell, 7 runs (16 atoms, 192 k-points, spin-polarised): from 20 s (2 steps) to 47 s (5 steps) on 16 vCPUs, summing to 4.1 min.", "r²SCAN+U single point with band energies, 3 runs (16 atoms, 192 k-points, spin-polarised): from 15 s (bands at 55 k-points) to 21 s (bands at 59 k-points) on 16 vCPUs (AMD EPYC), summing to 51 s.", "Together these used 79 vCPU-minutes."]}}